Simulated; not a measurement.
{"formula": "SrZn2", "space_group": "Imma", "property": "vacancy", "of": {"defect": "Sr vacancy", "charge": 0}, "method": {"name": "r²SCAN supercell, relaxed in a fixed cell", "program": "dft", "known_error": "In 25 pure metals the vacancy's energy was 0.3 eV from the measured one on average and up to 1.1 eV off; no alloy or metallic compound was checked, and of magnetic compounds only two oxides, whose O vacancies were 0.3 and 0.9 eV too high."}, "notes": ["It is in a supercell of 48 atoms that repeats every 10.9 Å.", "Its cell was run without spin, so no moment was looked for.", "In the compound the chemical potential of Sr is at most its element's, and wherever it is lower, the vacancy costs less by as much."], "values": {"formation_energy_with_its_atom_put_in_its_element_eV": 1.95, "the_same_with_no_atom_moved_eV": 2.28, "element_as": "fcc Sr (space group Fm-3m, ferromagnetic in r²SCAN, unlike the real metal; the moments lower that metal by about 8 meV per Sr atom)", "change_of_net_moment_muB": null}, "structure": {"cell": {"a": 4.753, "b": 7.712, "c": 7.637}, "sites": [["Sr", "4e", 0, 0.25, 0.0548], ["Zn", "8h", 0, 0.0703, 0.6624]], "relaxed_in": "r²SCAN", "starting_structure": "a measured one from the Crystallography Open Database"}, "ground_state": {"method": "r²SCAN", "program": "dft", "energy_above_hull_meV_per_atom": 0, "magnetic_order": "none"}, "notes_on_the_results": {"notes": ["Relaxing moves the nearest atoms: 12 Zn by between 0.25 Å inwards and 0.12 Å outwards; 2 Sr by 0.39 Å inwards.", "A learned potential (PET-OMat) gave DFT its first guess, and found no other low minimum by pushing the atoms around this vacancy. From the undistorted crystal, DFT reached the same energy."]}, "run_times": {"this_property": ["The learned potential PET-OMat, relaxations of a supercell with a vacancy (47 atoms, 1 defect position): 26 s on 16 vCPUs (AMD EPYC).", "r²SCAN relaxation in a fixed cell (47 atoms, 16 k-points, 4 steps): 30 s on 16 vCPUs (AMD EPYC).", "r²SCAN relaxation in a fixed cell (47 atoms, 16 k-points, 6 steps): 3.1 min on 4 vCPUs (Intel Xeon Platinum 8488C).", "r²SCAN single point (6 atoms, 1,024 k-points): 20 s on 16 vCPUs (AMD EPYC).", "r²SCAN single point, 3 runs: from 16 s (6 atoms, 128 k-points) to 17 min (47 atoms, 128 k-points) on 4 vCPUs, summing to 19 min.", "r²SCAN relaxation in a fixed cell (48 atoms, 16 k-points, 4 steps): 29 s on 16 vCPUs (AMD EPYC).", "r²SCAN single point (48 atoms, 128 k-points): 99 s on 16 vCPUs (AMD EPYC).", "Together these used 2.3 vCPU-hours.", "Its runs, timed or not, include those on the perfect crystal, but not any shared ones behind its element's energy."]}}